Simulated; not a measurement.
{"formula": "V6GeSi", "space_group": "Pm-3", "property": "magnetic moments under pressure", "method": {"name": "r²SCAN, from cells of slightly less and more volume with the shape and atoms relaxed, at 0 K", "program": "dft", "known_error": "In our tests of r²SCAN on three strongly magnetic metals, the net moment's fall with pressure was within 12% of the measured one in two of them, but three times too small in YFe₂, and in 29 crystals whose d ln m/d ln V was 1 or more, another meta-GGA found no magnetic order in half, and typically differed by a factor of two in the rest."}, "caution": "The crystal's structure or ground state is in some doubt; see the notes after the results.", "structure": {"cell": {"a": 4.706}, "sites": [["V", "6f", 0.2561, 0, 0.5], ["Ge", "1a", 0, 0, 0], ["Si", "1b", 0.5, 0.5, 0.5]], "relaxed_in": "r²SCAN", "starting_structure": "a calculated one from the Materials Project"}, "values": {"log_moment_slope_with_log_volume": 0.49, "hydrostatic_bulk_modulus_GPa": 201}, "ground_state": {"method": "r²SCAN", "program": "dft", "energy_above_hull_meV_per_atom": 0, "magnetic_order": "ferromagnetic", "kind_of_order_is_decided_in_this_method": false}, "notes_on_the_results": {"notes": ["With 2% less and more volume (steps of 0.02 in ln V), and the shape and atoms relaxed, in the same magnetic order, the pressure changes by +4.18 and −3.85 GPa, which is a bulk modulus of 201 GPa.", "The integral of the spin density's size, which is 0.17 μB per atom, changes by −0.93% when squeezed and by +1.03% when stretched, so d ln m/d ln V is 0.49. The net moment changes by −0.009 and +0.010 μB per formula unit.", "The remaining notes are on the crystal's structure and ground state.", "The magnetic order is undecided, since the lowest states are too close to rank with confidence. DFT often gives a metal weak moments that the real one lacks, so this one's may not be real."]}, "run_times": {"this_property": ["r²SCAN relaxation in a fixed cell, 3 runs (8 atoms, 864 k-points, spin-polarised): from 11 s (3 steps) to 14 s (4 steps) on 16 vCPUs (AMD EPYC), summing to 37 s."]}}